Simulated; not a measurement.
{"formula": "NaInSe2", "space_group": "R-3m", "property": "relaxed structure and ground state", "method": {"name": "PBE", "program": "VASP 6.6.1", "in_general": "The crystal is relaxed with density functional theory in VASP, a plane-wave PAW code, using PBE, a GGA functional, with spin. DFT starts from a learned potential's guess (PET-MAD or PET-OMat) where that lies near the starting structure, and from the starting structure too where the guess goes far. A few collinear magnetic orders are tried wherever a moment survives, and the relaxation keeps the starting symmetry unless such an order lowers it. All this is at 0 K, for perfectly ordered crystals, without zero-point energy, spin–orbit coupling, a Hubbard U or long-range dispersion forces. VASP gives the energies, forces and stresses, and our own optimiser moves the atoms and the cell, with the stress corrected for the finite cutoff."}, "structure": {"cell": {"a": 4.039, "c": 21.173}, "sites": [["Na", "3a", 0, 0, 0], ["In", "3b", 0, 0, 0.5], ["Se", "6c", 0, 0, 0.2401]], "relaxed_in": "PBE", "starting_structure": "a measured one from the Crystallography Open Database", "before_relaxation": {"space_group": "R-3m", "cell": {"a": 3.972, "c": 20.89}, "sites": [["Na", "3a", 0, 0, 0], ["In", "3b", 0, 0, 0.5], ["Se", "6c", 0, 0, 0.24]]}}, "values": {"volume_Å3_per_atom": 24.93, "density_g_per_cm3": 4.92, "formation_energy_eV_per_atom": -0.802, "band_gap_eV": 0.97, "least_direct_gap_eV": 1.12, "magnetic_order": "none"}, "measured": ["Measured at an unlisted temperature: a = 3.972 Å and c = 20.890 Å (Hoppe et al., Zeitschrift für anorganische und allgemeine Chemie 309, 49, 1961; COD 1537426). The relaxed volume is 4.8% larger. In the measured cell, the relaxed fractional coordinates put every atom within 0.01 Å of its measured place."], "notes_on_the_results": {"notes": ["Relaxed NaInSe₂: space group R-3m, 4 atoms in the primitive cell, 24.93 Å³ per atom, 4.92 g/cm³", "Neighbours: Na has 6 Se at 3.05 Å [NaSe₆ octahedron, angles 83 to 97°]. In has 6 Se at 2.80 Å [InSe₆ octahedron]. Se has 3 In at 2.80 Å and 3 Na at 3.05 Å.", "Formation energy: −0.802 eV per atom, from bcc Na (space group Im-3m), tetragonal In (space group I4/mmm) and trigonal Se (space group P3_121).", "Magnetism: no moments survive from a start with parallel spins.", "Band gap (PBE): 0.97 eV, indirect, from a point near k = (0, 0.14, 1) to Γ. The least direct gap is 1.12 eV, at Γ. Here k is in the reciprocal axes of the conventional cell."]}, "run_times": {"this_calculation": ["VASP, PBE single point, 2 runs (4 atoms): 12 s (64 k-points, spin-polarised, light settings) and 13 s (242 k-points) on 16 vCPUs (Intel Xeon).", "The learned potential PET-OMat, finite-difference Hessian to precondition DFT's relaxation, 2 runs (4 atoms): 7 to 8 s each on 4 vCPUs (AMD EPYC).", "VASP, PBE relaxation, 2 runs (4 atoms, 3 steps): 16 s (64 k-points) and 25 s (108 k-points) on 16 vCPUs (AMD EPYC).", "VASP, PBE single point with band energies (4 atoms, 242 k-points, bands at 166 k-points): 26 s on 16 vCPUs (AMD EPYC).", "Together these used 26 vCPU-minutes."]}}